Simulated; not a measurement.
{"formula": "Zr3CoIr2ZnAl2", "space_group": "Amm2", "property": "relaxed structure and formation energy", "method": {"name": "r²SCAN", "program": "dft", "known_error": "On magnetic metals in our tests, it missed measured formation enthalpies by 0.08 eV per atom and volumes by 2% on average. Its competing phases and elements may have used any of our builds. Put on one zero, their energies agreed within 0.13 meV per atom in nine of ten, but about one magnetic run in fifty ended in another state."}, "notes": ["A learned potential took the relaxation's first steps, and DFT finished it. No distortion of lower symmetry was looked for, except any that an order of spins or orbitals brings, so the crystal may be unstable against one.", "The values with spin–orbit coupling rest on a further run, with no atom moved and the spins started along c. All the others leave it out.", "The hull is built from a list of measured and predicted phases of these elements, in the same method. Most of those were relaxed by a learned potential and then loosely by DFT, which in a few left the potential's cell as it was.", "In our tests the cohesive energies of 22 transition metals missed by 0.4 eV per atom on average, and a compound carries its elements' errors in proportion.", "The states at the Fermi level are averaged over about 0.1 eV.", "A label such as Zr1 counts that element's sites, in the structure's order.", "Our list of phases has no other structure of this formula, so none was compared.", "r²SCAN puts the magnetic metals Cr, Fe and Co too low in energy beside many of their compounds, so one that has been made can seem unstable, most of all where that element is among its competing phases. In our tests, the formation energies of CoSb, Co₂P, Zr₂Co, HfCo₂, FeGe, FeSi and Cr₃Si lay about 0.1 to 0.2 eV per atom above measured ones, but those of Pt's alloys with Cr or Fe (CrPt₃, FePt, FePt₃ and Fe₃Pt) lay about as far below.", "r²SCAN can give a metal moments that are too large, or that the real one lacks, and can choose the wrong order."], "caution": "Some of these results are doubtful; see the notes after them.", "values": {"formation_energy_eV_per_atom": -0.749, "energy_above_hull_meV_per_atom": 63, "cohesive_energy_eV_per_atom": 5.72, "band_gap_eV": 0.0, "states_at_fermi_level_per_eV_per_atom": 0.57, "unenhanced_sommerfeld_coefficient_mJ_per_K2_per_mol_of_atoms": 1.35, "density_g_per_cm3": 9.26, "volume_Å3_per_atom": 16.66, "magnetic_order": "antiferromagnetic", "kind_of_order_is_decided_in_this_method": false, "net_moment_μB_per_formula_unit": 0.0, "formation_energy_with_spin_orbit_eV_per_atom": -0.748, "band_gap_with_spin_orbit_eV": 0.0, "states_at_fermi_level_with_spin_orbit_per_eV_per_atom": 0.61, "dimensions_of_bonding": 3, "is_polar": true, "nearest_neighbours_Å": {"Co–Al": 2.46, "Co–Zn": 2.51, "Ir–Al": 2.71, "Zr–Ir": 2.76}, "neighbours": {"Zr1": "4 Ir at 2.77 Å, 1 Co at 2.91 Å, 2 Zn at 2.96 Å, 4 Al at 3.04 Å and 2 Zr at 3.36 Å", "Zr2": "4 Ir (2 at 2.76 and 2 at 2.77 Å), 1 Co at 2.84 Å, 2 Zn at 2.98 Å, 4 Al at 3.04 Å and 2 Zr at 3.36 Å", "Co": "4 Al at 2.46 Å, 2 Zn at 2.51 Å and 3 Zr (2 at 2.84 and 1 at 2.91 Å)", "Ir": "2 Al at 2.71 Å, 6 Zr (2 at 2.76 and 4 at 2.77 Å) and 1 Zn at 2.76 Å", "Zn": "2 Co at 2.51 Å, 2 Ir at 2.76 Å and 6 Zr (2 at 2.96 and 4 at 2.98 Å)", "Al": "2 Co at 2.46 Å (86° apart), 2 Ir at 2.71 Å and 6 Zr at 3.04 Å"}, "shortest_distances_of_other_pairs_Å": {"Al–Al": 3.1, "Zn–Al": 3.18, "Co–Co": 3.36, "Ir–Ir": 3.36, "Zn–Zn": 3.36}, "lowest_mixture_of_other_formulas": [{"formula": "Zr6Ir5Al7", "space_group": "P6_3/mcm", "share_of_atoms": 0.429, "formation_energy_eV_per_atom": -1.01, "structure_is_by_analogy": true}, {"formula": "ZrIrZn", "space_group": "Cmcm", "share_of_atoms": 0.226, "formation_energy_eV_per_atom": -0.81, "structure_is_from": "Alexandria"}, {"formula": "Co2ZrAl", "space_group": "Fm-3m", "share_of_atoms": 0.222, "formation_energy_eV_per_atom": -0.513, "structure_is_from": "the Materials Project"}, {"formula": "Zr2IrZn", "space_group": "P2_1/m", "share_of_atoms": 0.111, "formation_energy_eV_per_atom": -0.693, "structure_is_from": "Alexandria"}, {"formula": "ZrZn2", "space_group": "Fd-3m", "share_of_atoms": 0.012, "formation_energy_eV_per_atom": -0.374, "structure_is_from": "the Materials Project"}], "energy_above_that_mixture_meV_per_atom": 63}, "structure": {"cell": {"a": 3.356, "b": 12.386, "c": 7.216}, "sites": [["Zr", "2a", 0, 0, 0], ["Zr", "4d", 0, 0.196, 0.3926], ["Co", "2a", 0, 0, 0.5969], ["Ir", "4e", 0.5, 0.1698, 0.0897], ["Zn", "2b", 0.5, 0, 0.3378], ["Al", "4e", 0.5, 0.1252, 0.7221]], "relaxed_in": "r²SCAN", "before_relaxation": {"source": "a calculated one from the Open Quantum Materials Database", "space_group": "Amm2", "cell": {"a": 3.507, "b": 12.18, "c": 7.118}, "sites": [["Zr", "2a", 0, 0, 0], ["Zr", "4d", 0, 0.1982, 0.3923], ["Co", "2a", 0, 0, 0.6016], ["Ir", "4e", 0.5, 0.1696, 0.0895], ["Zn", "2b", 0.5, 0, 0.344], ["Al", "4e", 0.5, 0.122, 0.7187]]}}, "notes_on_the_results": {"notes": ["The formation energy is relative to ω-Zr (lower in r²SCAN than its usual form), ferromagnetic fcc Co (lower in r²SCAN than its usual form), fcc Ir, hcp Zn and fcc Al.", "The magnetic order is undecided, since the lowest states are too close to rank with confidence."]}, "run_times": {"relaxation_and_ground_state": ["The learned potential PET-OMat, first guess at the structure, which DFT may not use (9 atoms): 9 s on 4 vCPUs (AMD EPYC).", "r²SCAN single point, 9 runs (9 atoms): from 12 s (224 k-points, light settings) to 33 s (324 k-points, spin-polarised, light settings) on 4 vCPUs (AMD EPYC), summing to 3.7 min.", "r²SCAN single point, 11 runs (spin-polarised): from 20 s (18 atoms, 112 k-points, light settings) to 81 s (36 atoms, 96 k-points, light settings) on 16 vCPUs (AMD EPYC), summing to 8.4 min.", "r²SCAN relaxation, 2 runs (spin-polarised, 5 steps): 22 s (9 atoms, 256 k-points) and 76 s (18 atoms, 312 k-points) on 16 vCPUs (AMD EPYC).", "r²SCAN single point, 2 runs (18 atoms, spin-polarised, light settings): 42 s (128 k-points) and 61 s (162 k-points) on 16 vCPUs (AMD EPYC).", "r²SCAN single point with band energies (18 atoms, 312 k-points, bands at 211 k-points, spin-polarised): 2.7 min on 16 vCPUs (Intel Xeon).", "r²SCAN single point with density of states (18 atoms, 72 k-points, 576-point k-mesh for the density of states, spin-polarised): 61 s on 16 vCPUs (AMD EPYC).", "r²SCAN+SOC single point with density of states (18 atoms, 72 k-points, 576-point k-mesh for the density of states): 3.6 min on 16 vCPUs (AMD EPYC).", "Together these used 5.3 vCPU-hours."]}}